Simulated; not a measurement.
{"formula": "MnB", "space_group": "Cmcm", "property": "barrier to an atom's migration", "of": {"atom": "B", "mechanism": "interstitial", "path": "the easiest"}, "method": {"name": "r²SCAN in a supercell, on paths from nudged elastic bands in the learned potential PET-OMat", "program": "The DFT code, with UPET 0.3.1 and ASE 3.30 for the paths", "known_error": ""}, "notes": ["The barrier is the least energy, above the lowest form of one isolated interstitial, at which the hops that were found join into an endless path. The energy to make the interstitial, its binding to other defects, and zero-point motion are left out.", "The supercell has 64 atoms and repeats every 8.4 Å, with the crystal's lattice held. The interstitial is neutral, since the crystal is a metal.", "The potential's own figures, the hops' lengths and the size corrections come from structures that the learned potential PET-OMat relaxed and DFT didn't. The potential was trained on PBE.", "Each energy has its own size correction, for the strain between the defect and its periodic copies, which the potential finds in a cell of 320 atoms.", "PET-OMat takes no spins as input, and learned mostly from parallel ones.", "The search follows a limited number of forms and hops, and can miss a lower path.", "Fixed settings of the search for hops, unless a run says otherwise: BFGS relaxes the defect's forms to 0.015 eV/Å or for 150 steps, whichever comes first. Each hop is first relaxed halfway along, in up to 5 of the roomiest ways past the atoms in between. Only hops that may bear on a barrier, and a few more, get a band, by one of those ways. Another way gets one only if its middle lies below that band's top, so a lower way can be missed. A band starts with 5 to 9 images between its ends, and has springs of 1 eV/Å² and the improved tangent. FIRE moves it to 0.3 eV/Å or for 25 steps, and then, with its top image climbing and looser limits for the others, to 0.04 eV/Å or for 80 steps. A band that passes a resting place is split there. A top image that hasn't settled is then moved on its own, by BFGS. A hop is given up if its ends relax to other places, if over 0.12 eV/Å is left on its top image, or if an atom jumps over 2.2 Å between images. In a larger cell BFGS relaxes each form and saddle to 0.01 eV/Å or for 110 steps, with a saddle kept from moving along its unstable mode, or along its band if none is found. It counts as lost there if its fastest atom's distance to one of its 4 nearest neighbours changes by over 0.3 Å. Any band still running 120 minutes into the search is stopped, and so is any relaxation at 180 minutes.", "Fixed settings of the denser bands in PET-OMat: up to 12 hops that still have no saddle, and may decide the easiest path or the barrier that was asked for, get such bands from two starts, and keep the lower. Those have 7 to 35 images between their ends, whatever number the run has set, and springs of 5 eV/Å². FIRE moves them whole for up to 250 steps, and only then do their top images climb, by BFGS. They are given up 220 minutes into the search, and in this potential the search's other two limits on time are 180 minutes longer than usual.", "Fixed settings of DFT's correction of a hop: it takes up to 10 quasi-Newton steps, which start from the potential's force constants and move no atom over 0.2 Å. They end once the next is predicted to change the energy by under 0.02 eV, or 0.06 after the last that is allowed, and that change is added. A saddle whose first forces reach 0.15 eV/Å (rms) is also tested by a step off it, if any step is left.", "The remaining notes are on the crystal's structure and ground state.", "r²SCAN can give a metal moments that are too large, or that the real one lacks, and can choose the wrong order."], "structure": {"cell": {"a": 2.972, "b": 7.625, "c": 2.945}, "sites": [["Mn", "4c", 0, 0.1441, 0.25], ["B", "4c", 0, 0.4316, 0.25]], "relaxed_in": "r²SCAN", "starting_structure": "a calculated one from the Materials Cloud three-dimensional crystals database, as copied in the data set Massive Atomic Diversity"}, "values": {"barrier_eV": 1.75, "path_crosses_the_crystal": "in the ac plane", "hops_calculated_in_DFT": [{"between": "two like interstitial sites", "length_Å": 2.34, "saddle_above_the_lowest_form_eV": 1.75}, {"between": "two like interstitial sites", "atoms_move_by_Å": [1.72, 1.71], "saddle_above_the_lowest_form_eV": 2.09}], "neighbours_of_the_moving_atom": {"at_the_limiting_saddle": "2 Mn at 1.72 Å and 2 B at 1.75 Å", "nearest_other_atom_there": "Mn at 2.42 Å", "nearest_Mn_there_had_they_not_moved": "1.32 Å"}, "size_correction_in_the_barrier_eV": -0.1, "by_the_learned_potential_alone": {"barrier_eV": 1.83, "energies_along_the_limiting_hop_without_size_correction_eV": [0.0, 0.23, 1.27, 1.93, 1.22, 0.24, 0.0], "limiting_hop_bows_by_Å": 0.3}}, "ground_state": {"method": "r²SCAN", "program": "dft", "energy_above_hull_meV_per_atom": 11, "magnetic_order": "ferromagnetic"}, "notes_on_the_results": {"notes": ["As the potential relaxes it, without DFT, the interstitial is at (0.00, 0.18, 0.75), with 2 B at 1.73 Å and 4 Mn at 1.81 to 2.02 Å.", "The supercell's net moment is 65.8 μB with the interstitial at rest, and 65.9 at the saddle. Each was started from one pattern of spins, and other states of the spins or orbitals, which weren't searched, could shift the barrier.", "On the potential's interstitial and saddle, r²SCAN found forces of 0.17 eV/Å (rms). Relaxing them in r²SCAN moved atoms by up to 0.07 Å. That took 1 step for the interstitial and 2 steps for the saddle.", "Of 20 candidate hops, the potential has a finished band for 19. The search dropped 1 of the 20 beforehand, for lying over about 5 eV halfway or for sliding to another resting place. With no correction for the cell's size, it has the limiting hop's top at 1.93 eV. The lowest hops that this calculation left to the potential are one in which 2 atoms move together, by 2.96 and 1.71 Å, with its top at 2.03 eV; one in which 2 atoms move together, by 2.42 and 2.41 Å, at 2.14 eV; one in which 2 atoms move together, by 2.96 and 2.41 Å, at 2.15 eV.", "Joining hops into one network in all three directions takes 2.04 eV without a size correction, by a calculation that rests partly on structures which only the potential relaxed.", "In the supercell the potential has 1.93 eV for the saddle that limits its own easiest path, and on the same structures, with no atom moved, a second potential, MACE-MPA-0, has 1.47 eV.", "The remaining notes are on the crystal's structure and ground state.", "The crystal lies 11 meV per atom above another structure of this formula, a measured one (COD 4003013) in space group Pnma."]}, "run_times": {"this_property": ["The learned potential PET-OMat, relaxations and nudged elastic bands for an interstitial's hops, then single points of the smaller cell in MACE-MPA-0 (65 atoms, at least 19 paths, minima and saddles relaxed again with 321 atoms): 2.7 h on 16 vCPUs (AMD EPYC).", "The learned potential PET-OMat, finite-difference Hessian to precondition DFT's steps, 3 runs (65 atoms): 45 to 54 s each on 4 vCPUs (AMD EPYC), summing to 2.5 min.", "r²SCAN single point, 10 runs (65 atoms, 5×5×5 k-mesh, spin-polarised): 93 s to 4.5 min each on 16 vCPUs, summing to 27 min.", "Together these used 50 vCPU-hours."]}}